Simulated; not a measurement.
{"formula": "AuSn3Se2", "space_group": "I4/mmm", "property": "plasma frequency and Fermi velocity", "method": {"name": "r²SCAN+rVV10", "program": "The DFT code and BoltzTraP2 26.3.1", "known_error": "In our tests on 28 metals, its plasma frequencies missed the measured ones by 13% in the median and were mostly too high, most of all in the magnets Fe and FeSn, at 1.7 and 2.6 times the measured."}, "notes": ["BoltzTraP2 interpolated the bands from 335 irreducible k-points. The sums over the Fermi surface are at 300 K, without spin–orbit coupling. The plasma frequency is Drude's, unscreened. All electrons are taken to have one mean free path λ, which isn't calculated. Correlations that make electrons heavier are left out."], "structure": {"cell": {"a": 4.115, "c": 17.504}, "sites": [["Au", "2a", 0, 0, 0], ["Sn", "2b", 0, 0, 0.5], ["Sn", "4e", 0, 0, 0.1592], ["Se", "4e", 0, 0, 0.3268]], "relaxed_in": "r²SCAN+rVV10", "starting_structure": "a calculated one from the Alexandria database"}, "values": {"plasma_frequency_eV": 5.63, "rms_fermi_velocity_1e5_m_per_s": 10.6, "resistivity_times_mean_free_path_1e-16_ohm_m2": 17.2, "lowest_plasma_frequency_eV": 5.5, "highest_plasma_frequency_eV": 5.88, "resistivity_times_mean_free_path_along_best_axis_1e-16_ohm_m2": 15.6, "resistivity_times_mean_free_path_along_worst_axis_1e-16_ohm_m2": 18.1}, "ground_state": {"method": "r²SCAN+rVV10", "program": "dft", "energy_above_hull_meV_per_atom": 44, "magnetic_order": "none"}, "notes_on_the_results": {"notes": ["The plasma frequency is 5.50 eV in the ab plane and 5.88 along c, with a root mean square of 5.63. On their own k-mesh, these sums have 0.27 states per eV and atom at the Fermi level.", "The resistivity times λ is 18.1 × 10⁻¹⁶ Ω m² in the ab plane and 15.6 along c, with a harmonic mean of 17.2."]}, "run_times": {"this_property": ["r²SCAN+rVV10 single point with band energies (6 atoms, 400 k-points, bands at 60 k-points): 13 s on 4 vCPUs (AMD EPYC).", "r²SCAN+rVV10 single point with band energies, 4 runs (6 atoms, 400 k-points): from 7 s (bands at 157 k-points) to 13 s (bands at 320 k-points) on 16 vCPUs (AMD EPYC), summing to 44 s.", "BoltzTraP2, band interpolation and Boltzmann transport, 3 runs (6 atoms, 4 bands): from 12 s (60 irreducible k-points) to 17 s (335 irreducible k-points) on 4 vCPUs (AMD EPYC), summing to 42 s.", "Together these used 15 vCPU-minutes."]}}